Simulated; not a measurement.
{"formula": "Gd3Si2S8Br", "space_group": "C2/c", "property": "phonon spectrum", "method": {"name": "harmonic phonons by finite displacements in r²SCAN", "program": "Our DFT code for the forces and phonopy 4.13 for the interpolation, with our own scripts for the force constants and sums", "known_error": "In our tests of r²SCAN, 11 of 136 crystals with a measured structure had an imaginary mode, and in 7 crystals whose lowest mode was at 20i to 73i cm⁻¹, VASP's lay within 9 cm⁻¹ of it."}, "notes": ["The force constants are from frozen waves at 6 distinct wavevectors, on a superlattice that is at least 15 Å across.", "The LO–TO splitting is from Born charges and ε∞ found by perturbation theory in our DFT code with PBEsol, on the crystal as relaxed in PBEsol, so the longitudinal modes and the highest frequency are less sure than the rest.", "The optical frequencies at Γ are without the shift of the longitudinal modes.", "The zone's boundary is listed only where a wave doubles the cell.", "The dispersion's lines are in the reciprocal axes of the conventional cell, and run from Γ up to the wave that doubles the primitive cell. A point with * is interpolated, which is least sure for the lowest branches, and can make a real mode imaginary. At ζ = 0 the longitudinal modes have their shift for that direction.", "A negative frequency is an imaginary one.", "Wavevectors q are in the reciprocal axes of the conventional cell.", "The remaining notes are on the crystal's structure and ground state.", "The gap in r²SCAN is typically 20 to 30% too narrow, by our tests.", "r²SCAN can choose the wrong magnetic order, or give one to a crystal that really has none."], "caution": "Some of these results are doubtful; see the notes after them.", "structure": {"cell": {"a": 15.744, "b": 7.526, "c": 10.809, "beta": 100.19}, "sites": [["Gd", "4e", 0, 0.1335, 0.25], ["Gd", "8f", 0.2011, 0.3747, 0.6801], ["Si", "8f", 0.1569, 0.0372, 0.0227], ["S", "8f", 0.0678, 0.1693, 0.5315], ["S", "8f", 0.1421, 0.2559, 0.1398], ["S", "8f", 0.1442, 0.0959, 0.8293], ["S", "8f", 0.2175, 0.4352, 0.4121], ["Br", "4e", 0, 0.5139, 0.25]], "relaxed_in": "r²SCAN", "starting_structure": "a measured one from the Crystallography Open Database"}, "values": {"has_imaginary_modes": true, "most_imaginary_frequency_cm-1": -16, "most_imaginary_at": "q = (1, 0, 0)", "highest_frequency_cm-1": 576, "optical_frequencies_at_gamma_cm-1": [43, 49, 50, 53, 56, 58, 61, 64, 70, 71, 75, 78, 86, 95, 98, 102, 103, 108, 113, 114, 123, 124, 128, 134, 134, 137, 138, 140, 144, 147, 150, 154, 156, 159, 162, 166, 168, 173, 183, 185, 188, 195, 199, 205, 206, 210, 211, 217, 237, 239, 242, 244, 251, 259, 262, 269, 273, 276, 282, 284, 288, 290, 290, 301, 306, 408, 412, 412, 418, 518, 520, 533, 535, 536, 536, 545, 547, 548, 550, 554, 572], "highest_longitudinal_frequency_at_gamma_cm-1": 575, "frequencies_at_zone_boundary_cm-1": {"q = (1, 0, 0)": [-16, 26, 30, 50, 50, 57, 58, 60, 62, 69, 70, 72, 78, 84, 84, 86, 90, 96, 99, 103, 106, 107, 114, 121, 124, 130, 130, 134, 134, 141, 142, 148, 149, 153, 153, 154, 157, 162, 163, 172, 183, 187, 188, 190, 194, 195, 197, 200, 209, 210, 218, 232, 235, 235, 251, 252, 266, 270, 272, 275, 277, 283, 286, 288, 289, 302, 302, 305, 407, 413, 414, 417, 518, 520, 531, 536, 536, 545, 547, 550, 551, 553, 557, 565], "q = (1/2, 1/2, 1/2)": [2, 42, 46, 49, 51, 55, 61, 62, 65, 66, 70, 70, 72, 75, 80, 82, 85, 88, 104, 105, 110, 112, 118, 124, 125, 128, 131, 132, 135, 138, 140, 143, 147, 151, 152, 154, 155, 168, 168, 173, 180, 186, 186, 191, 192, 199, 200, 204, 214, 218, 220, 223, 232, 234, 246, 256, 260, 263, 267, 273, 280, 288, 290, 292, 292, 297, 298, 305, 411, 413, 413, 414, 524, 526, 530, 532, 540, 540, 542, 542, 558, 559, 562, 565], "q = (1/2, 1/2, 0)": [17, 37, 44, 50, 52, 53, 56, 65, 67, 71, 71, 72, 75, 76, 78, 82, 87, 93, 101, 102, 106, 106, 115, 124, 124, 126, 130, 132, 136, 142, 144, 145, 146, 152, 153, 155, 160, 164, 169, 170, 178, 188, 188, 196, 198, 200, 201, 204, 209, 212, 225, 225, 229, 229, 247, 257, 263, 264, 265, 277, 281, 285, 286, 288, 294, 294, 298, 304, 410, 411, 415, 416, 524, 524, 532, 534, 535, 536, 547, 547, 556, 558, 559, 565], "q = (1, 0, 1/2)": [21, 21, 42, 42, 55, 55, 61, 61, 66, 66, 70, 70, 79, 79, 88, 88, 90, 90, 96, 96, 107, 107, 118, 118, 124, 124, 136, 136, 140, 140, 147, 147, 149, 149, 150, 150, 162, 162, 170, 170, 183, 183, 187, 187, 195, 195, 201, 201, 205, 205, 229, 229, 232, 232, 257, 257, 269, 269, 272, 272, 274, 274, 291, 291, 299, 299, 302, 302, 409, 409, 416, 416, 519, 519, 535, 535, 541, 541, 547, 547, 554, 554, 563, 563], "q = (0, 0, 1/2)": [29, 29, 40, 40, 47, 47, 56, 56, 62, 62, 71, 71, 75, 75, 83, 83, 88, 88, 101, 101, 103, 103, 123, 123, 130, 130, 136, 136, 140, 140, 142, 142, 150, 150, 152, 152, 157, 157, 169, 169, 181, 181, 193, 193, 197, 197, 205, 205, 209, 209, 230, 230, 239, 239, 254, 254, 260, 260, 267, 267, 284, 284, 289, 289, 295, 295, 301, 301, 409, 409, 416, 416, 519, 519, 534, 534, 540, 540, 542, 542, 551, 551, 576, 576]}, "dispersion_cm-1": {"(ζ, 0, 0)": {"ζ = 0": [0, 0, 0, 43, 49, 53, 56, 56, 61, 63, 66, 70, 71, 75, 78, 86, 95, 98, 102, 103, 112, 113, 114, 123, 128, 128, 134, 134, 138, 140, 143, 144, 147, 150, 156, 159, 162, 163, 166, 168, 173, 183, 185, 188, 195, 199, 205, 206, 210, 211, 217, 238, 239, 242, 245, 251, 259, 265, 273, 276, 281, 282, 286, 288, 289, 290, 301, 306, 409, 412, 412, 418, 518, 520, 533, 535, 536, 545, 545, 547, 548, 554, 555, 572], "ζ = 1/2*": [8, 18, 40, 46, 47, 51, 52, 58, 60, 63, 68, 70, 78, 80, 80, 86, 93, 97, 101, 104, 108, 110, 118, 120, 123, 129, 132, 133, 139, 141, 142, 145, 148, 150, 155, 157, 158, 163, 165, 170, 178, 184, 187, 188, 196, 199, 202, 203, 209, 210, 217, 234, 237, 237, 249, 255, 259, 266, 273, 277, 282, 283, 285, 286, 289, 296, 302, 306, 408, 412, 413, 418, 519, 519, 532, 535, 536, 545, 546, 548, 550, 553, 556, 569], "ζ = 1": [-16, 26, 30, 50, 50, 57, 58, 60, 62, 69, 70, 72, 78, 84, 84, 86, 90, 96, 99, 103, 106, 107, 114, 121, 124, 130, 130, 134, 134, 141, 142, 148, 149, 153, 153, 154, 157, 162, 163, 172, 183, 187, 188, 190, 194, 195, 197, 200, 209, 210, 218, 232, 235, 235, 251, 252, 266, 270, 272, 275, 277, 283, 286, 288, 289, 302, 302, 305, 407, 413, 414, 417, 518, 520, 531, 536, 536, 545, 547, 550, 551, 553, 557, 565]}, "(0, ζ, 0)": {"ζ = 0": [0, 0, 0, 43, 49, 50, 53, 58, 58, 61, 64, 70, 71, 75, 78, 86, 95, 98, 102, 103, 108, 114, 115, 123, 123, 128, 134, 137, 138, 140, 142, 147, 150, 152, 154, 159, 161, 162, 168, 171, 173, 183, 186, 188, 195, 201, 205, 206, 210, 211, 217, 237, 239, 242, 244, 253, 262, 269, 269, 273, 276, 282, 284, 288, 290, 290, 301, 306, 408, 412, 412, 419, 518, 527, 533, 535, 536, 536, 547, 548, 550, 554, 556, 575], "ζ = 1/2*": [14, 38, 44, 49, 54, 57, 59, 62, 67, 68, 73, 74, 75, 76, 80, 82, 83, 94, 94, 101, 105, 112, 118, 119, 123, 128, 129, 133, 138, 139, 144, 146, 147, 148, 153, 156, 159, 165, 168, 171, 180, 185, 190, 195, 199, 200, 201, 203, 210, 211, 224, 225, 229, 231, 249, 252, 261, 266, 268, 278, 281, 285, 286, 292, 292, 294, 296, 304, 410, 411, 415, 416, 524, 525, 532, 534, 535, 537, 546, 549, 555, 558, 559, 565], "ζ = 1": [-16, 26, 30, 50, 50, 57, 58, 60, 62, 69, 70, 72, 78, 84, 84, 86, 90, 96, 99, 103, 106, 107, 114, 121, 124, 130, 130, 134, 134, 141, 142, 148, 149, 153, 153, 154, 157, 162, 163, 172, 183, 187, 188, 190, 194, 195, 197, 200, 209, 210, 218, 232, 235, 235, 251, 252, 266, 270, 272, 275, 277, 283, 286, 288, 289, 302, 302, 305, 407, 413, 414, 417, 518, 520, 531, 536, 536, 545, 547, 550, 551, 553, 557, 565]}, "(0, 0, ζ)": {"ζ = 0": [0, 0, 0, 43, 49, 51, 53, 56, 61, 62, 64, 70, 71, 75, 78, 86, 95, 98, 102, 104, 108, 113, 114, 123, 128, 130, 134, 137, 138, 140, 144, 147, 148, 150, 154, 156, 159, 162, 166, 168, 180, 183, 185, 188, 199, 204, 205, 206, 210, 211, 217, 237, 239, 242, 247, 251, 259, 262, 269, 273, 276, 282, 288, 289, 290, 298, 301, 306, 408, 412, 412, 418, 518, 520, 535, 536, 536, 538, 545, 547, 548, 554, 572, 572], "ζ = 1/4*": [14, 21, 37, 43, 44, 49, 52, 55, 62, 62, 64, 71, 72, 76, 79, 85, 94, 97, 103, 104, 104, 106, 117, 123, 128, 134, 135, 136, 137, 138, 144, 147, 148, 150, 151, 153, 157, 162, 166, 169, 180, 182, 188, 190, 200, 203, 204, 204, 209, 211, 223, 235, 238, 241, 251, 252, 260, 260, 268, 271, 279, 286, 286, 289, 296, 296, 299, 305, 409, 411, 414, 418, 518, 520, 535, 535, 538, 539, 543, 546, 550, 553, 574, 574], "ζ = 1/2": [29, 29, 40, 40, 47, 47, 56, 56, 62, 62, 71, 71, 75, 75, 83, 83, 88, 88, 101, 101, 103, 103, 123, 123, 130, 130, 136, 136, 140, 140, 142, 142, 150, 150, 152, 152, 157, 157, 169, 169, 181, 181, 193, 193, 197, 197, 205, 205, 209, 209, 230, 230, 239, 239, 254, 254, 260, 260, 267, 267, 284, 284, 289, 289, 295, 295, 301, 301, 409, 409, 416, 416, 519, 519, 534, 534, 540, 540, 542, 542, 551, 551, 576, 576]}}, "density_of_states": {"bin_width_cm-1": 40, "percent_of_modes": [3, 14, 10, 17, 11, 9, 8, 9, 0, 0, 5, 0, 1, 12, 2], "percent_imaginary": "<0.1"}, "mean_frequency_cm-1": null, "zero_point_energy_meV_per_atom": null, "vibrational_entropy_J_per_K_mol_atoms": null, "isochoric_heat_capacity_J_per_K_mol_atoms": null}, "ground_state": {"method": "r²SCAN", "program": "our DFT code", "energy_above_hull_meV_per_atom": 4, "magnetic_order": "antiferromagnetic", "kind_of_order_is_decided_in_this_method": false}, "notes_on_the_results": {"notes": ["There are imaginary modes at 1 of the 6 wavevectors that were calculated. The lowest calculated mode is 16i cm⁻¹ at the zone-boundary point q = (1, 0, 0). It has 55% of its kinetic energy on Gd, 24% on Br and 17% on S. Br moves furthest. So the crystal would probably distort at 0 K, unless zero-point motion prevents it. Heat can make such a structure stable, which harmonic phonons can't show.", "The sums over the modes don't count as values, since they need every mode to be real. With every imaginary mode taken as a real one of the same size, the sums over the zone give a mean frequency of 227 cm⁻¹, a zero-point energy of 42.3 meV per atom, and at 298 K an entropy of 30.8 and a heat capacity of 21.9 J/(K·mol of atoms). The lowest gap in the spectrum runs from 307 to 407 cm⁻¹.", "The forces are those of its calculated antiferromagnetic order at 0 K.", "The remaining notes are on the crystal's structure and ground state.", "The magnetic order is undecided, since the lowest states are too close to rank with confidence."]}, "run_times": {"this_property": ["Our DFT code, r²SCAN single point, 194 runs (spin-polarised): from 43 s (28 atoms, 48 k-points) to 3.4 min (56 atoms, 24 k-points) on 16 vCPUs (AMD EPYC), summing to 5.8 h.", "Our DFT code, PBEsol single point (28 atoms, 18 k-points, spin-polarised): 35 s on 4 vCPUs (AMD EPYC).", "Our DFT code, PBEsol single point (28 atoms, 72 k-points, spin-polarised): 33 s on 16 vCPUs (AMD EPYC).", "Our DFT code, PBEsol relaxation (28 atoms, 18 k-points, spin-polarised, 7 steps): 22 s on 16 vCPUs (AMD EPYC).", "Our DFT code, PBEsol single point with band energies, 2 runs (28 atoms, 72 k-points, spin-polarised): 60 s (bands at 44 k-points) and 68 s (bands at 52 k-points) on 16 vCPUs (AMD EPYC).", "Our DFT code, PBEsol DFPT permittivity and Born charges with their ground state (28 atoms, 36 k-points, further k-points of its own for the field's response, spin-polarised): 4.0 min on 16 vCPUs (AMD EPYC).", "phonopy, phonon spectrum and thermal properties from given force constants (28 atoms): 11 s on 4 vCPUs (AMD EPYC).", "phonopy, phonon density of states from given force constants (28 atoms): 5 s on 4 vCPUs (AMD EPYC).", "phonopy, phonon dispersion from given force constants (28 atoms): 2 s on 4 vCPUs (AMD EPYC).", "Together these used 95 vCPU-hours."]}}